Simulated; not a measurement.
{"formula": "IrPtIn2", "space_group": "P4/mmm", "property": "electric field gradients and quadrupole couplings", "method": {"name": "r²SCAN", "program": "dft", "known_error": "These runs use's own PAW data, which differ from the ground state's."}, "notes": ["The gradients are for atoms at rest. Vzz is the tensor's principal value of largest size. A coupling is the size of eQVzz/h, for the isotope's tabulated quadrupole moment Q (Stone, IAEA, INDC(NDS)-0833, 2021).", "Spin–orbit coupling is left out, which can move the gradients at and beside Ir, Pt and In. In our tests it moved some heavy elements' by next to nothing, and Bi's in Bi₂Se₃ by over half.", "We haven't compared a gradient at Pt with measurement, so the known error doesn't cover it."], "caution": "Some of these results are doubtful; see the notes after them.", "structure": {"cell": {"a": 3.04, "c": 7.438}, "sites": [["Ir", "1a", 0, 0, 0], ["Pt", "1b", 0, 0, 0.5], ["In", "2h", 0.5, 0.5, 0.2418]], "relaxed_in": "r²SCAN", "starting_structure": "a calculated one from the Alexandria database"}, "values": {"sites": {"Ir": {"Vzz_1e21_V_per_m2": 11.8, "asymmetry": 0.0, "Vzz_axis": "along c", "isotope": "191Ir", "quadrupole_coupling_size_MHz": 232, "highest_NQR_line_MHz": 116}, "Pt": {"Vzz_1e21_V_per_m2": 7.56, "asymmetry": 0.0}, "In": {"Vzz_1e21_V_per_m2": -3.37, "asymmetry": 0.0, "isotope": "115In", "quadrupole_coupling_size_MHz": 63.0, "highest_NQR_line_MHz": 10.5}}}, "ground_state": {"method": "r²SCAN", "program": "dft", "energy_above_hull_meV_per_atom": 135, "magnetic_order": "none"}, "notes_on_the_results": {"notes": ["By Löwdin's projections in the DFT code, Ir's d orbitals hold 8.23 electrons, and dxy + dx²−y² − (dxz + dyz)/2 − dz² is −0.11, with z along the axis of Vzz. These counts move charge from anions to cations, so they compare only between sites with like neighbours, and to about 0.03 electron. A positive imbalance makes Vzz more positive, but uneven p orbitals, which aren't counted, often outweigh it.", "The gradient at Pt is what is left of large parts that cancel.", "The gradient at Ir is less sure than the known error says.", "At Pt and In, a coarser mesh of k-points may change the gradient by up to a quarter, or by 0.04 × 10²¹ V/m² where it is small."]}, "run_times": {"this_property": ["r²SCAN single point with electric field gradients (4 atoms, 14,580 k-points): 1.8 min on 4 vCPUs (Intel Xeon).", "r²SCAN single point with electric field gradients on a coarser k-mesh as a check (4 atoms, 5,600 k-points): 25 s on 4 vCPUs (Intel Xeon).", "r²SCAN single point (4 atoms, 2,904 k-points): 21 s on 4 vCPUs (Intel Xeon).", "Together these used 10 vCPU-minutes."]}}